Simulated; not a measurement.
{"subject": "Diffusion of one Zr adatom at an A step (with a square microfacet) of Co(0001)", "series": ["Adatoms at an A step (with a square microfacet) of Co(0001), in which the adatom changes", "Zr adatoms at an A step (with a square microfacet) of metals' close-packed faces, in which the substrate's metal changes"], "substrate": "The cell has Co₁₀₈ and one adatom, in 7.55 × 17.90 Å at 90°, and is 24.5 Å high. It was cut from the hcp crystal (a = 2.516 Å in RPBE, and r²SCAN+rVV10's c/a of 1.626), with close-packed rows along x, and its lowest 54 atoms are held. The slab is the vicinal (1 0 -1 8) face, whose straight steps have no kinks and lie only four or five rows apart. In RPBE the slab's moments of over 0.3 μB are all parallel. The clean slab was relaxed in each semilocal method, also from one random shake, which found nothing lower by over 0.02 eV. No other reconstruction was tried, whatever the real face does.", "method": {"RPBE": "Plane-wave PAW in the DFT code, with a cutoff of 420 eV (the middle of a smooth one), 4 × 2 k-points shifted off Γ, Gaussian smearing of 0.15 eV extrapolated to zero, and a dipole correction. Spin is collinear, with a free moment. Each site and saddle is converged to 0.03 eV/Å on DFT's own forces, and each saddle's DFT curvature along its path is negative or nearly zero, unless a doubt says otherwise. Forces had an SCF tolerance of 1e-6 eV an atom, which is looser than the default. Each energy had the default, and the program's search for lower electronic states. In a magnetic slab that search keeps the order of the slab's moments.", "r²SCAN+rVV10": "Converged in the same way at its own lattice constant (-2.1%), with a cutoff of 510 eV. RPBE's points didn't give its barriers, so it had a search of its own, from those paths.", "search": "The learned potential PET-OMat-S v1.0.0, corrected to this case's 61 RPBE points, proposed the structures. From 17 unlike places it found 5 sites and traced 4 paths between sites, and 3 exchanges with one surface atom, of which DFT followed the lowest if it came within about 0.6 eV of the hops. Every energy here is DFT's, but which sites a saddle joins, and the stability of each point in other directions, rest on that corrected potential.", "left_out": "The energies have no zero-point or thermal part, and no spin–orbit coupling. The cell is neutral, and the surface has no defects but those named."}, "known_errors": ["Against 5 measured barriers along steps, r²SCAN+rVV10's median error is 35% (0.27 eV), and against 10 measured Ehrlich–Schwoebel barriers it is 0.15 eV (120% of their mean size), with 0.68 eV the worst. PBEsol's are 39% and 136%, and RPBE's 30% and 98%. Always guessing the median measured value would err by 18% and 0.05 eV (44%), so both miss our marks. It was noticed afterwards that one measured descent probably counts from a trap at the step's brink. Counted so, r²SCAN+rVV10's median error falls to 0.10 eV (85%), which still misses. Real steps have kinks, at which descent can be easier. On flat faces, mostly of metals, r²SCAN+rVV10's barriers have a median error of 26% against 87 measurements, which misses our mark of 20%.", "Against 26 measured adsorption energies of metal atoms, nearly all on metals, r²SCAN+rVV10's median error is 26% (0.53 eV; always guessing the measured median gives 15%), and it binds too strongly in 21. That misses our mark of 10%.", "A harder search from other starts, begun on another potential, was made for 7 random cases of this sort (1 slower one had not ended, and may do worse). It changed none of 27 barriers by over 0.03 eV, and 1 more had a value in only one of the searches. Rearranged structures are only met by chance, and it met one over 0.1 eV below the usual search's lowest in none of those cases.", "In 4 random cases at steps, one more layer with a finer k-mesh and more vacuum changed barriers by a mean of 0.02 eV (4% of their mean size) and at most 0.05 eV, and adsorption energies by a mean of 0.01 eV (1% or less of their mean size) and at most 0.01 eV. It changed one case's Ehrlich–Schwoebel barriers by more, from +0.09 to -0.06 eV by a hop, and from -0.07 to -0.16 by exchange. Wider terraces weren't tried. "], "meanings": "An adsorption energy is from the clean slab and the free atom, and is negative where the atom binds. The terrace's hop runs along the step, between the first and second rows behind the edge's own. A barrier for descending counts from the lowest site at the brink, or from the terrace's if the brink has none. An Ehrlich–Schwoebel barrier is the descent's saddle less that of the terrace's hop. In an exchange the adatom takes the place of an atom of the edge, and pushes it out to the step's foot. Exchange on the terrace and along the foot isn't covered, though on some (100) faces it is the terrace's easier move.", "energies_eV": {"barrier for hopping on the terrace": {"RPBE": 0.164, "r²SCAN+rVV10": 0.145}, "barrier for hopping along the step's foot": {"RPBE": 0.171, "r²SCAN+rVV10": 0.074}, "barrier for descending by a hop": {"RPBE": 0.68, "r²SCAN+rVV10": 1.383}, "Ehrlich–Schwoebel barrier, by a hop": {"RPBE": 0.934, "r²SCAN+rVV10": 1.237}, "barrier for descending by exchange": {"RPBE": 0.303, "r²SCAN+rVV10": 0.843}, "Ehrlich–Schwoebel barrier, by exchange": {"RPBE": 0.558, "r²SCAN+rVV10": 0.697}, "energy at the step's foot, from the terrace": {"RPBE": -0.628, "r²SCAN+rVV10": -0.576}, "adsorption energy at the step's foot": {"RPBE": -6.321, "r²SCAN+rVV10": -6.601}}, "rates_per_second": {"about": "At 25, 100, 250 and 400 °C, for crossing one copy of that saddle from the site that its barrier counts from, by transition-state theory with no tunnelling or recrossing. Every method takes RPBE's prefactors, which treat the adatom alone, on a held slab, as a quantum harmonic oscillator. The prefactors haven't been checked against measurements, and an error of 0.1 eV in a barrier changes a rate 49-fold at 25 °C and 5.6-fold at 400 °C.", "hopping on the terrace": {"prefactor": "2.0e12, 2.0e12, 2.0e12, 2.0e12 (from vibrations of 1.9, 2.2 and 6.1 THz at the site, and 2.1 and 6.1 THz across the saddle)", "note": "The barrier is under 3 kT from 400 °C in RPBE and r²SCAN+rVV10. The motion is then no longer by separate hops, and the rate is only a scale.", "RPBE": "3.4e9, 1.2e10, 5.2e10, 1.2e11", "r²SCAN+rVV10": "7.0e9, 2.2e10, 7.9e10, 1.6e11"}, "hopping along the step's foot": {"prefactor": "1.6e12, 1.6e12, 1.6e12, 1.6e12 (from vibrations of 1.5, 2.5 and 5.2 THz at the site, and 2.3 and 5.4 THz across the saddle)", "note": "The barrier is under 3 kT from 25 °C in r²SCAN+rVV10, and from 400 °C in RPBE. The motion is then no longer by separate hops, and the rate is only a scale.", "RPBE": "2.0e9, 7.7e9, 3.6e10, 8.3e10", "r²SCAN+rVV10": "8.9e10, 1.6e11, 3.1e11, 4.4e11"}, "descending by a hop": {"prefactor": "1.3e12, 1.3e12, 1.3e12, 1.3e12 (from vibrations of 1.3, 2.3 and 5.9 THz at the site, and 2.3 and 5.6 THz across the saddle)", "RPBE": "4.2e0, 8.6e2, 3.7e5, 1.1e7", "r²SCAN+rVV10": "5.5e-12, 2.8e-7, 6.3e-2, 5.8e1"}, "descending by exchange": {"prefactor": "2.0e12, 2.0e12, 2.0e12, 2.0e12 (assumed to be that for hopping on the terrace, so these rates may be tenfold off or more)", "RPBE": "1.5e7, 1.6e8, 2.4e9, 1.1e10", "r²SCAN+rVV10": "1.1e-2, 8.1e0, 1.5e4, 9.6e5"}}, "sites_and_saddles_in_RPBE": {"terrace site": {"nearest_neighbours_A": "1 Co at 2.36, 2 Co at 2.39", "distance_beyond_the_edge's_row_A": -2.91, "height_over_the_edge's_row_A": 1.9, "most_displaced_atom_of_the_slab": "Co, by 0.08 Å", "adatom's_Bader_charge_e": 1.02, "adatom's_Hirshfeld_moment_muB_along_the_top_layer's": -0.8, "change_in_the_work_function_eV": -0.69, "atoms_around_the_adatom_A": "Zr 0.00 0.00 0.00; Co 0.00 -1.01 -2.14; Co 1.30 1.19 -1.61; Co -1.30 1.19 -1.61; Co -2.50 -0.94 -2.06; Co 2.50 -0.94 -2.06; Co 0.00 3.20 -1.17; Co 0.00 0.92 -3.72; Co 1.26 -3.07 -2.57; Co -1.26 -3.07 -2.58"}, "saddle on the terrace": {"energy_over_the_terrace_site_eV": 0.164, "nearest_neighbours_A": "2 Co at 2.33, 1 Co at 2.56", "distance_beyond_the_edge's_row_A": -3.41, "height_over_the_edge's_row_A": 1.92, "most_displaced_atom_of_the_slab": "Co, by 0.07 Å", "adatom's_Bader_charge_e": 1.01, "adatom's_Hirshfeld_moment_muB_along_the_top_layer's": -0.84, "change_in_the_work_function_eV": -0.68, "adatom's_rough_share_of_the_motion_along_the_path": 0.91, "atoms_around_the_adatom_A": "Zr 0.00 0.00 0.00; Co -0.33 1.72 -1.54; Co 0.99 -0.49 -2.05; Co -1.57 -0.47 -1.97; Co 2.19 1.63 -1.49; Co -0.30 -2.57 -2.46; Co -2.82 1.63 -1.51; Co 0.95 3.74 -1.10; Co 0.96 1.41 -3.63; Co 3.47 -0.45 -1.99; Co -0.31 -0.72 -4.10"}, "site at the brink": {"energy_over_the_terrace_site_eV": 0.419, "nearest_neighbours_A": "1 Co at 2.25, 2 Co at 2.48", "distance_beyond_the_edge's_row_A": -1.0, "height_over_the_edge's_row_A": 1.87, "most_displaced_atom_of_the_slab": "Co, by 0.11 Å", "adatom's_Bader_charge_e": 0.96, "adatom's_Hirshfeld_moment_muB_along_the_top_layer's": -0.87, "change_in_the_work_function_eV": -0.67, "atoms_around_the_adatom_A": "Zr 0.00 0.00 0.00; Co 0.00 -0.79 -2.11; Co 1.30 1.42 -1.55; Co -1.31 1.42 -1.55; Co 2.49 -0.67 -1.99; Co -2.50 -0.67 -1.99; Co 0.00 1.19 -3.62; Co 1.27 -2.82 -2.50; Co -1.27 -2.82 -2.50"}, "saddle of the descent by a hop": {"energy_over_the_terrace_site_eV": 1.099, "nearest_neighbours_A": "1 Co at 2.22, 1 Co at 2.23", "distance_beyond_the_edge's_row_A": 0.61, "height_over_the_edge's_row_A": 1.65, "most_displaced_atom_of_the_slab": "Co, by 0.10 Å", "adatom's_Bader_charge_e": 0.92, "adatom's_Hirshfeld_moment_muB_along_the_top_layer's": -0.78, "change_in_the_work_function_eV": -0.74, "adatom's_rough_share_of_the_motion_along_the_path": 0.91, "atoms_around_the_adatom_A": "Zr 0.00 0.00 0.00; Co 1.32 -0.29 -1.76; Co -1.33 -0.29 -1.76; Co 0.00 -2.33 -2.12; Co 0.00 -0.44 -3.81; Co 1.26 1.70 -3.21; Co -1.26 1.70 -3.21; Co 2.52 -2.33 -2.18; Co -2.52 -2.33 -2.18; Co 3.77 -0.17 -1.75"}, "saddle of the descent by exchange": {"energy_over_the_terrace_site_eV": 0.722, "nearest_neighbours_A": "1 Co at 2.34, 1 Co at 2.41, 1 Co at 2.49", "distance_beyond_the_edge's_row_A": -0.7, "height_over_the_edge's_row_A": 1.42, "most_displaced_atom_of_the_slab": "Co, by 1.13 Å, with its neighbours 1 Co at 2.22, 1 Zr at 2.34 Å", "adatom's_Bader_charge_e": 1.03, "adatom's_Hirshfeld_moment_muB_along_the_top_layer's": -0.73, "change_in_the_work_function_eV": -0.57, "adatom's_rough_share_of_the_motion_along_the_path": 0.23, "atoms_around_the_adatom_A": "Zr 0.00 0.00 0.00; Co -0.51 2.03 -1.04; Co 1.21 -1.24 -1.68; Co -1.38 -1.21 -1.68; Co 2.40 0.97 -1.17; Co -2.61 0.89 -1.17; Co 1.12 0.79 -3.14; Co -1.31 0.79 -3.18; Co -0.08 -3.24 -2.14; Co -0.09 -1.34 -3.75; Co 3.66 -1.12 -1.66"}, "site at the step's foot": {"energy_over_the_terrace_site_eV": -0.628, "nearest_neighbours_A": "1 Co at 2.46, 1 Co at 2.48, 1 Co at 2.54, 1 Co at 2.67, 1 Co at 2.73", "distance_beyond_the_edge's_row_A": 2.37, "height_over_the_edge's_row_A": 0.04, "most_displaced_atom_of_the_slab": "Co, by 0.07 Å", "adatom's_Bader_charge_e": 1.13, "adatom's_Hirshfeld_moment_muB_along_the_top_layer's": -0.76, "change_in_the_work_function_eV": -0.4, "atoms_around_the_adatom_A": "Zr 0.00 0.00 0.00; Co 0.08 1.79 -1.68; Co -1.22 -0.41 -2.12; Co 1.37 -0.41 -2.10; Co -1.17 -2.33 -0.57; Co 1.34 -2.31 -0.56; Co -2.42 1.71 -1.65; Co 2.58 1.71 -1.65; Co 0.09 -2.51 -2.61; Co 0.08 0.75 -3.91; Co -1.18 3.83 -1.19"}, "saddle along the step's foot": {"energy_over_the_terrace_site_eV": -0.456, "nearest_neighbours_A": "1 Co at 2.34, 1 Co at 2.50, 2 Co at 2.65", "distance_beyond_the_edge's_row_A": 2.48, "height_over_the_edge's_row_A": 0.05, "most_displaced_atom_of_the_slab": "Co, by 0.18 Å", "adatom's_Bader_charge_e": 1.14, "adatom's_Hirshfeld_moment_muB_along_the_top_layer's": -0.79, "change_in_the_work_function_eV": -0.4, "adatom's_rough_share_of_the_motion_along_the_path": 0.94, "atoms_around_the_adatom_A": "Zr 0.00 0.00 0.00; Co 0.00 -0.52 -2.28; Co 0.00 -2.43 -0.62; Co -1.26 1.63 -1.67; Co 1.27 1.63 -1.67; Co -2.50 -0.47 -2.04; Co 2.51 -0.47 -2.04; Co -2.48 -2.37 -0.58; Co 2.49 -2.37 -0.58; Co 0.00 3.71 -1.22; Co -1.26 -2.62 -2.66; Co 1.27 -2.62 -2.66"}}, "clean_surface": {"work_function_eV": {"RPBE": 4.43, "r²SCAN+rVV10": 4.72}, "largest_Hirshfeld_moment_of_an_atom_muB": {"RPBE": 1.9, "r²SCAN+rVV10": 2.0}}, "free_atom": {"moment_muB": {"RPBE": 2.0, "r²SCAN+rVV10": 4.0}, "note": "Each is that method's lowest state, while the real atom has 2 unpaired electrons (by ASE's table)."}, "run_times": ["r²SCAN+rVV10 relaxation of a bulk metal in the DFT code (2 atoms): 14 s on 8 vCPUs (AMD EPYC).", "r²SCAN+rVV10 relaxation of a clean slab (108 atoms): 966 s on 16 vCPUs (AMD EPYC).", "RPBE relaxation of a bulk metal in the DFT code (2 atoms): 13 s on 8 vCPUs (AMD EPYC).", "RPBE relaxation of a clean slab, 2 runs (108 atoms): 85 to 356 s each on 16 vCPUs (AMD EPYC).", "search for sites and paths on the learned potential PET-OMat-S v1.0.0 (109 atoms): 243 s on 8 vCPUs (Intel Xeon).", "RPBE single points that steer the search in the DFT code, 7 runs (109 atoms): 645 to 1,862 s each on 16 vCPUs (AMD EPYC, AMD EPYC 9755, Intel Xeon).", "search for sites and paths on the learned potential PET-OMat-S v1.0.0, corrected to the DFT points so far, 8 runs (109 atoms): 226 to 1,063 s each on 8 vCPUs (AMD EPYC, Intel Xeon).", "RPBE points that settle a minimum, and its search for lower states, in the DFT code, 3 runs (109 atoms): 895 to 2,201 s each on 16 vCPUs (AMD EPYC, Intel Xeon).", "RPBE points that settle a saddle, and its search for lower states, in the DFT code, 3 runs (109 atoms): 893 to 4,124 s each on 16 vCPUs (AMD EPYC, Intel Xeon).", "RPBE points that settle a minimum, and its search for lower states, in the DFT code (109 atoms): 123 s on one H100.", "RPBE points that settle a saddle, and its search for lower states, in the DFT code (109 atoms): 115 s on one H100.", "RPBE single point of a clean slab, with the search for lower states, in the DFT code (108 atoms): 339 s on 16 vCPUs (AMD EPYC).", "RPBE states of a free atom in the DFT code (1 atoms): 22 s on 8 vCPUs (AMD EPYC).", "RPBE single points for the adatom's vibrations in the DFT code, 5 runs (109 atoms): 1,056 to 2,114 s each on 16 vCPUs (AMD EPYC 9755, Intel Xeon).", "RPBE single points for the adatom's vibrations in the DFT code (109 atoms): 46 s on one H100.", "r²SCAN+rVV10 single point of a clean slab, with the search for lower states, in the DFT code (108 atoms): 1,022 s on 16 vCPUs (AMD EPYC).", "r²SCAN+rVV10 states of a free atom in the DFT code (1 atoms): 112 s on 8 vCPUs (AMD EPYC).", "r²SCAN+rVV10 points that settle a minimum, and its search for lower states, in the DFT code, 2 runs (109 atoms): 1,294 to 1,357 s each on 32 vCPUs (AMD EPYC, Intel Xeon).", "r²SCAN+rVV10 points that settle a saddle, and its search for lower states, in the DFT code, 3 runs (109 atoms): 1,951 to 3,215 s each on 32 vCPUs (AMD EPYC, Intel Xeon).", "r²SCAN+rVV10 points that settle a minimum, and its search for lower states, in the DFT code, 3 runs (109 atoms): 149 to 271 s each on one H100.", "r²SCAN+rVV10 points that settle a saddle, and its search for lower states, in the DFT code, 2 runs (109 atoms): 159 to 843 s each on one H100.", "r²SCAN+rVV10 single points that steer the search in the DFT code (109 atoms): 54 s on one H100."]}